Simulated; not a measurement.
{"step": "RuF4* → RuF3* + F*", "covered_by": "I*, 5 in the cell, or 4.7 a nm²", "face": "RuAl(100)", "about": "Part of a network of reactions for the thermal atomic layer deposition of RuAl on itself. The slab was cut from the crystal at rev-vdW-DF2's lattice (a = 2.993 Å), and is 8.8 Å thick, with its lowest 57% of atoms held and Al outermost. In rev-vdW-DF2 it had the lowest surface energy of 8 endings of 5 low-index faces that aren't polar, each in its smallest cell, at chemical potentials midway between those of the film's equilibria with its two neighbouring solids. In rev-vdW-DF2's tests of this slab with Cl, CO and an adatom, a finer k-mesh than the energies' moved an energy of adsorption by up to 0.02 eV (0.9%), a wider cell (where the site was the same) by 0.02 eV (0.9%), and more held layers by 0.02 eV (1.2%), where the percentages are of those energies' mean size.", "method": "Plane-wave PAW DFT in our DFT code. rev-vdW-DF2 made the structures and vibrations, from starts that learned potentials proposed, and r²SCAN+rVV10, optB88-vdW and RPBE are single points on those structures. optB88-vdW is close kin to rev-vdW-DF2, so their agreement shows little. RPBE has no dispersion, so it binds large fragments too weakly, to the slab and to each other. A star marks what is adsorbed. Energies are electronic, with no zero-point energy unless they say so. PET-MAD ran with D3 dispersion. The slab is Al48Ru36, with its lowest 48 atoms held, in a cell of 1.07 nm² by 25 Å, with a dipole correction. Its k-mesh is 2×2 shifted for structures and 3×3 for energies, which are extrapolated from a Gaussian smearing of 0.2 eV. Each energy had a search for lower electronic states. rev-vdW-DF2's also tested for a magnet, and the other methods have spin only where it found one. In a bond or a structure the slab's atoms are marked (s) and the layer's (l), and z is from the slab's highest atom under the layer alone. Atoms count as bonded within 1.22 times the sum of their covalent radii plus 0.1 Å, and hollows of different stacking aren't told apart. Wavenumbers are with the slab held still, so by the reduced mass the stretch of a bond to one of its atoms is too low, by up to about half where that atom is much the lighter. The layer is held still too, so the stretch of a heavy atom's bond to one of its light atoms can be several times too low. The layer's copies are spectators, and whatever the equation names is added to them. Every structure has that same count, which stay whole on the slab but are arranged anew, and its energy is taken against the layer alone, as its own search arranged it, which needn't be the lowest way. What is added can squeeze the spectators into the rest of a small cell, which can cost more than on a wide face at this coverage. Only a metal atom that is added, bare or in a complex, may bond to spectators, and not if one of its ligands is their like. Any other bond to one counts as another species, and so as another step. Whether such a layer would form, or last at a process's temperature, isn't tested here. Each reactant and product is at its lowest found, in a cell of its own with the whole layer.", "the_layer_alone_in_rev-vdW-DF2": {"copies_by_their_bonds": {"I to 2 Al": 5}}, "search": "The learned potential PET-MAD began 18 scans and 40 guesses with the bonds half made, tried tops in 80 further arrangements of the spectators, and refined the lowest. DFT tried 3 of its lowest paths, and a lower one may exist. Moves between sites, of the spectators too, are taken to be faster than the step.", "known_errors": ["Against 15 barriers of small molecules on Ru, Rh, Ir and NiAl, derived from measurements (three are those of functionals that match molecular beams, one of them RPBE), the mean absolute error was 0.41 eV (46% of the mean size) in rev-vdW-DF2, 0.50 (55%) in r²SCAN+rVV10, 0.35 (39%) in optB88-vdW and 0.16 (18%) in RPBE. On average rev-vdW-DF2 put the 7 from the gas 0.56 eV (77%) too low, the 5 splittings on the surface 0.29 eV (31%) too low and the 3 recombinations 0.28 eV (22%) too high. In rev-vdW-DF2, 29 differences between them of over 0.2 eV (0.87 on average) were 58% off, and 86% had the right sign. So rev-vdW-DF2 missed our pass mark (0.2 eV and 25%, with differences under 50% off and 85% right in sign). RPBE met it. Trends between faces are barely tested. No measured case had a halogen, a precursor or a large ligand, or was on Mo or a silicide.", "In all 26 whole reactions that were checked against tabulated enthalpies (of metal halides, carbonyls and RuO₄), all four methods put the way from the gaseous precursor to the film too far uphill, by a mean 1.6 to 1.9 eV a molecule (47% to 57% of the mean size). Their spread doesn't show this error, and how it's shared among the steps is unknown.", "That check is of clean faces. Among spectators only two values were checked, water's binding among O on Ru and CO's barrier to burning among O on Rh (with 0.44 of a layer, against the measured 0.5), and the mean absolute error was 0.18 eV (20% of the mean size) in rev-vdW-DF2, 0.33 (37%) in r²SCAN+rVV10, 0.18 (21%) in optB88-vdW and 0.27 (30%) in RPBE. These are too few for a pass.", "A lower arrangement may exist. A fragment that is no step's reactant has seldom had such a start.", "Of 161 random states and tops on covered faces, a search twice as long from another seed found one lower by over 0.1 eV for 29 (18%), by 1.12 eV at most, and only a higher one for 25. It found one for 1 of the 2 that had none.", "In 14 random cases with no spin in the narrower cells, VASP's r²SCAN+rVV10 gave the saddles' heights over their two ends within 0.008 eV of this program's on average (1.0% of their mean size), and 0.04 eV at worst."], "outcome": "The top is a saddle that was converged on DFT's forces, with a negative curvature along its mode. DFT relaxations from its two sides gave the structures before and after it. Those could stop at 0.05 eV/Å, so either may be a shelf and no true minimum.", "top_above_the_reactants_eV": {"covered": {"rev-vdW-DF2": 0.82, "r²SCAN+rVV10": 0.95, "optB88-vdW": 0.78, "RPBE": 0.78, "range": "0.17 eV, 20% of their mean size (0.17 eV without RPBE)"}, "clean": {"rev-vdW-DF2": 0.64, "r²SCAN+rVV10": 0.75, "optB88-vdW": 0.61, "RPBE": 0.47}}, "top_above_the_products_eV": {"covered": {"rev-vdW-DF2": 1.72, "r²SCAN+rVV10": 1.74, "optB88-vdW": 1.66, "RPBE": 1.82, "range": "0.16 eV, 9% of their mean size (0.08 eV without RPBE)"}, "clean": {"rev-vdW-DF2": 0.51, "r²SCAN+rVV10": 0.17, "optB88-vdW": 0.45, "RPBE": 0.62}}, "reaction_energy_eV": {"covered": {"rev-vdW-DF2": -0.9, "r²SCAN+rVV10": -0.78, "optB88-vdW": -0.87, "RPBE": -1.04, "range": "0.26 eV, 29% of their mean size (0.12 eV without RPBE)", "signs": "agree"}, "clean": {"rev-vdW-DF2": 0.14, "r²SCAN+rVV10": 0.58, "optB88-vdW": 0.16, "RPBE": -0.15}}, "rise_of_the_top_from_the_clean_face_eV": {"rev-vdW-DF2": 1.63, "r²SCAN+rVV10": 1.55, "optB88-vdW": 1.6, "RPBE": 2.38, "range": "0.83 eV, 46% of their mean size (0.08 eV without RPBE)", "signs": "agree"}, "rates": {"about": "By transition-state theory, at kT/h over the highest in free energy of the top and the two sides, with no tunnelling, diffusion or count of equivalent paths. Where two fragments meet, a constant is per site, and is to be multiplied by both coverages. The adsorbate's atoms vibrate harmonically on a rigid slab, with imaginary modes and those under 50 cm⁻¹ raised to that, which understates the entropy of what is loosely bound. They leave out the layer's own vibrations and the entropy of its arrangements.", "°C": [200, 300, 400], "forward": {"rev-vdW-DF2_zero_point_change_to_the_top_eV": -0.04, "rev-vdW-DF2_prefactor_over_the_top_at_300_°C_per_s": "9.6e+12", "log10_rate_constant_per_s": {"rev-vdW-DF2": [4.6, 6.1, 7.2], "r²SCAN+rVV10": [3.2, 4.9, 6.2], "optB88-vdW": [5.0, 6.4, 7.4], "RPBE": [5.0, 6.5, 7.5], "range": [1.8, 1.6, 1.3], "range_without_RPBE": [1.8, 1.5, 1.2]}}, "backward": {"rev-vdW-DF2_zero_point_change_to_the_top_eV": -0.02, "rev-vdW-DF2_prefactor_over_the_top_at_300_°C_per_s": "3.8e+12", "log10_rate_constant_per_s": {"rev-vdW-DF2": [-5.6, -2.4, -0.1], "r²SCAN+rVV10": [-5.7, -2.5, -0.2], "optB88-vdW": [-4.9, -1.8, 0.3], "RPBE": [-6.6, -3.2, -0.9], "range": [1.7, 1.4, 1.2], "range_without_RPBE": [0.8, 0.7, 0.5]}}}, "in_rev-vdW-DF2": {"apart": {"RuF4*": "Ru to 4 Al and 1 Ru; F to 1 Al (×4)", "RuF3*": "Ru to 4 Al and 1 Ru; F to 1 Al (×3); Ru to a spectator's I", "F*": "F to 1 Al"}, "along_the_path": {"before": {"eV_against_the_top_on_the_structures_mesh": -0.82, "parting_Ru1–F5_Å": 2.07, "bonded": "Ru to 4 Al and 1 Ru; F to 1 Al (×4)"}, "top": {"eV_against_the_top_on_the_structures_mesh": 0.0, "parting_Ru1–F5_Å": 2.71, "bonded": "Ru to 4 Al and 1 Ru; F to 1 Al (×3); F to 2 Al"}, "after": {"eV_against_the_top_on_the_structures_mesh": -1.03, "parting_Ru1–F5_Å": 4.25, "bonded": "Ru to 4 Al and 1 Ru; F to 1 Al (×4); Ru to a spectator's I"}}, "at_the_top": {"bonds_to_the_slab_Å": {"Ru1–Al(s)": [2.53, 2.71, 2.81, 3.02], "Ru1–Ru(s)": [3.07], "F2–Al(s)": [1.78], "F3–Al(s)": [1.78], "F4–Al(s)": [1.77], "F5–Al(s)": [1.89, 2.02]}, "own_bonds_Å": {"Ru1–F2": 2.09, "Ru1–F3": 2.08, "Ru1–F4": 2.1}, "bader_charge_e": -3.06, "bader_charges_e": {"Ru1": 0.32, "F2": -0.81, "F3": -0.81, "F4": -0.82, "F5": -0.94}, "work_function_eV": {"the_layer_alone": 4.91, "with_it": 5.25}, "wavenumbers_cm-1": "107i 80 100 132 160 179 197 222 349 362 370 379 437 450 465", "to_the_nearest_spectators_Å": ["F5–I(l) 3.15", "F3–I(l) 3.49", "F4–I(l) 3.65"], "structure_Å": "Ru1 0.00 0.00 1.67; F2 -0.29 2.07 1.75; F3 2.06 0.29 1.68; F4 0.61 -2.01 1.74; F5 -2.63 0.54 1.33; Ru(s) 0.33 0.01 -1.38; Al(s) -0.09 2.11 -0.02; Al(s) 2.45 0.38 -0.06; Al(s) -1.79 -0.42 -0.06; Al(s) 0.76 -2.11 -0.02; Al(s) -4.11 1.11 0.07; I(l) -5.59 0.13 2.33; I(l) 2.81 3.63 2.33; I(l) 3.72 -3.71 2.61"}}, "doubts": ["Some of these results are doubtful; see the notes after them."], "notes_on_the_results": {"doubts": ["In rev-vdW-DF2 1 of 2 starts of RuF3* on the clean face didn't stay as they were. The lowest of those became RuF2* + F*, 0.60 eV below the given state, which may be short-lived."]}, "run_times": ["a search for a fragment's layers with the learned potential PET-MAD (96 atoms): 1,724 s on 16 vCPUs (AMD EPYC).", "anneals by molecular dynamics, and relaxations with a learned potential, and not DFT (89 atoms): 68 s on one shared H100.", "relaxations with a learned potential, and not DFT (89 atoms): 1 s on one shared H100.", "rev-vdW-DF2 relaxation of a slab in our DFT code, 5 runs (89 atoms): 51 to 68 s each on 16 vCPUs (AMD EPYC).", "rev-vdW-DF2 single point on a slab in our DFT code, with a search for lower electronic states, 3 runs (89 to 94 atoms): 23 to 436 s each on 16 vCPUs (AMD EPYC).", "a search for a fragment's poses with the learned potential PET-MAD (89 atoms): 409 s on 16 vCPUs (AMD EPYC).", "a search for a step's saddles with the learned potential PET-MAD, 2 runs (89 to 94 atoms): 1,664 to 1,772 s each on 16 vCPUs (Intel Xeon).", "a search for a fragment's poses among spectators with the learned potential PET-MAD (94 atoms): 383 s on 16 vCPUs (Intel Xeon).", "rev-vdW-DF2 search for a saddle and its ends in our DFT code, with the learned potential PET-MAD choosing the steps (94 atoms): 1,011 s on 16 vCPUs (AMD EPYC).", "r²SCAN+rVV10 single point on a slab in our DFT code, with a search for lower electronic states, 2 runs (89 to 94 atoms): 156 to 169 s each on 16 vCPUs (AMD EPYC).", "optB88-vdW single point on a slab in our DFT code, with a search for lower electronic states, 2 runs (89 to 94 atoms): 64 to 101 s each on 16 vCPUs (AMD EPYC, Intel Xeon).", "RPBE single point on a slab in our DFT code, with a search for lower electronic states, 2 runs (89 to 94 atoms): 52 to 123 s each on 16 vCPUs (AMD EPYC, Intel Xeon).", "rev-vdW-DF2 force constants of an adsorbate by finite differences in our DFT code (94 atoms): 1,248 s on 16 vCPUs (Intel Xeon)."]}